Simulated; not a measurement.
{"formula": "BaNb2O6", "space_group": "Pbam", "property": "Bader charges", "method": {"name": "r²SCAN, with Bader's analysis of the density", "program": "our DFT code", "known_error": "In our tests on over 100 crystals, our DFT code's and VASP's mean charges of an element differed by 0.01 e in the median, and by about 0.3 e at most, in perchlorates, where our DFT code's match a calculation with all the electrons."}, "notes": ["A Bader charge is not an oxidation state: in a salt it's usually smaller, and in an alloy it also counts how the atoms share the space.", "Our own script averages the atoms' charges, and gives any maximum of the density on a bond between two like atoms of a non-metal or metalloid to those atoms.", "The remaining notes are on the crystal's structure and ground state.", "A measured crystal that otherwise matches it is reported with a distortion to a lower symmetry, which the calculated one lacks.", "In a wide-gap oxide of Ti, V, Nb, Ta, Mo or W, the gap in r²SCAN is typically 0 to 15% below the measured edge of absorption, by our tests."], "structure": {"cell": {"a": 6.13, "b": 10.47, "c": 3.897}, "sites": [["Ba", "2a", 0, 0, 0], ["Nb", "4h", 0.0447, 0.3483, 0.5], ["O", "4g", 0.0925, 0.3483, 0], ["O", "4h", 0.1136, 0.8048, 0.5], ["O", "4h", 0.1955, 0.5397, 0.5]], "relaxed_in": "r²SCAN", "starting_structure": "a measured one from the Crystallography Open Database"}, "values": {"mean_charges_e": {"Ba": 1.67, "Nb": 2.86, "O": -1.23}, "mean_basin_volumes_Å3": {"Ba": 23.0, "Nb": 9.3, "O": 13.9}}, "ground_state": {"method": "r²SCAN", "program": "our DFT code", "energy_above_hull_meV_per_atom": 0, "magnetic_order": "none"}, "notes_on_the_results": {"notes": ["The remaining notes are on the crystal's structure and ground state.", "The crystal's relaxation began in space group P2_1/c with 18 atoms in the primitive cell, and ended within 0.03 Å of the higher symmetry of space group Pbam."]}, "run_times": {"this_property": ["Our DFT code, r²SCAN single point with Bader charges (18 atoms, 150 k-points): 15 s on 16 vCPUs (Intel Xeon)."]}}